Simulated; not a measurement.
{"title": "First ligand exchange, on β-Si₃N₄(0001) with 6.0 NH₂ and 6.0 NH per nm²: SiH₃(NSi₂H₆) binds at N–H and loses H as H₂", "sort": "first ligand exchange", "process": "Steps of this sort occur in a precursor's half-cycle of atomic layer deposition. These molecules and this surface are one of many combinations that were calculated for comparison, and need not be a working process.", "equation": "N–H* + SiH₃(NSi₂H₆) → N–SiH₂(NSi₂H₆)* + H₂", "notation": "A star marks what is bound to the surface. NSi₂H₆ is disilylamido.", "surface": "β-Si₃N₄(0001) with 6.0 NH₂ and 6.0 NH per nm²", "molecules": ["SiH₃(NSi₂H₆), trisilylamine (TSA)", "H₂, hydrogen"], "series": [{"series": "on several surfaces: SiH₃(NSi₂H₆) binds at X–H and loses H as H₂", "what_changes": "the surface", "here": "β-Si₃N₄(0001) with 6.0 NH₂ and 6.0 NH per nm²"}, {"series": "on β-Si₃N₄(0001) with 6.0 NH₂ and 6.0 NH per nm²: a precursor of Si binds at N–H and loses H as H₂", "what_changes": "the rest of the precursor", "here": "SiH₃(NSi₂H₆)"}, {"series": "on β-Si₃N₄(0001) with 6.0 NH₂ and 6.0 NH per nm²: SiH₃(NSi₂H₆) binds at N–H and loses L as HL", "what_changes": "which ligand L reacts", "here": "H"}], "method": {"slab": "The slab was cut from the bulk crystal, with five atomic planes. Its lowest layers are held at the bulk's places, and their cut bonds are capped with H. Its top was annealed with the learned potential PET-MAD-S 1.6, and r²SCAN+rVV10 then chose among several forms. The cell has r²SCAN+rVV10's own lattice constants. The crystal's own narrow channels run straight through the slab, to its held back. For this record DFT relaxed all but the 60 held atoms of the slab's 159 (Si₄₅N₆₉H₄₅), in a periodic cell of 13.16 by 13.16 Å at 120° (1.50 nm²) that is 27.5 Å high.", "dft": "Plane-wave PAW DFT in our DFT code, with a cutoff of 510 eV (around which the plane waves fade out), the Γ point alone, Gaussian smearing of 0.01 eV and a dipole correction. Each gas is one molecule in a box, at the same cutoff. Structures were converged on r²SCAN+rVV10's own forces, to 0.03 eV/Å unless a doubt says otherwise, by our optimiser, in which a learned potential only chooses the next point. Each energy is then a single point with a search for lower electronic states, magnetic ones included. The values in HSE06-D3(BJ), rev-vdW-DF2, RPBE and ωB97M-V are such single points on r²SCAN+rVV10's structures, and not those methods' own minima or saddles. RPBE has no dispersion term, so can put a state that dispersion binds, as it does a large adsorbed molecule, far too high.", "search": "Paths were searched with the potential PET-MAD (PET-MAD-S 1.6, learned from r²SCAN without spin), with D3(BJ) added. From 8 choices of reacting atoms it relaxed 224 poses with the bonds half made, tried to climb from 32 of them to saddles, and drove the bonds from 20 other starts, and found 23 paths, repeats included. The choices were of these sorts: at an NH₂ bonded to one Si, with that group's own hydrogen; at an NH bonded to two Si, with that group's own hydrogen; at an NH₂ bonded to one Si, whose proton is passed on by an NH bonded to two Si; at an NH bonded to two Si, whose proton is passed on by an NH₂ bonded to one Si. A second learned potential made 186 further searches for saddles and relaxed 200 poses of the adsorbed gas. 5 of the lowest paths were then tried in DFT. The record gives one that runs downhill from the gas if there is one, and otherwise the lowest, preferring those without side reactions. Each saddle has a negative curvature in DFT, and was followed down on both sides. A lower path, or another reaction altogether, may exist. Any barrier between the gas and the path's start wasn't searched for in DFT.", "clusters": "A value “on a cluster” is the slab's in ωB97M-V, plus the named method's less ωB97M-V's on H14N2Si4, which is cut from each structure around the reacting atoms, with H on its 3 cut bonds. A gas is its own cluster. Those runs are our DFT code's, all-electron and scalar-relativistic, with the functionals in x2c-TZVPPall with added diffuse functions, and with no counterpoise correction. CCSD(T) is on restricted Hartree–Fock orbitals, with a frozen core and frozen natural orbitals, in x2c-TZVPPall, and MP2 adds the step to x2c-QZVPPall with diffuse functions, without extrapolating. Whatever the cluster leaves out, such as most of a molecule's binding by dispersion, stays the hybrid's. As a test of the cut, the change from r²SCAN+rVV10 to ωB97M-V in the barrier differs by 0.03 eV between cluster and slab, or 3% of that value.", "zero_point_terms": "They are harmonic, from the vibrations of 17 atoms at and around the reacting bonds, with all the others held. Each is for r²SCAN+rVV10's own states, and needn't suit a method whose value is between others.", "warnings": "The optimiser's points go through the program's interface for dynamics, which can warn of a trajectory's energy whenever the search jumps to an unrelated structure. A real change of electronic state at a given structure shows against its single point, and is then listed as a doubt."}, "known_errors": ["This sort of step missed our check against measurements. Against 4 measured apparent activation energies, of silanes with silica's OH and of water with Al–CH₃, with zero-point terms added, r²SCAN+rVV10 was off by 0.27 eV on average (31% of their mean size), and too low in 2. On the same structures the error was 0.26 eV (30%) in HSE06-D3(BJ), 0.28 eV (33%) in rev-vdW-DF2, 0.48 eV (56%) in RPBE. Of 5 differences over 0.3 eV between those cases, r²SCAN+rVV10 had the right sign in 3, and was off by 0.45 eV (55%) on average. One reference was measured in supercritical CO₂, and one is our slope through two measured rates. No barrier of a metal precursor, or on a nitride, was checked. As a rough test of energies, one molecule's ligand exchanges in r²SCAN+rVV10 released this share of a whole cycle's measured heat, which includes the film's condensation: 72% for Al₂O₃.", "In 97 random steps of this kind, searched with one potential, a second search with twice the tries found a path more than 0.1 eV lower, or one with no barrier, in 16, where barriers averaged 0.9 eV. Three slower ones hadn't ended, and neither search can find a mechanism that wasn't among its routes.", "On our structures, mostly of non-metals, VASP's single points repeated 133 of r²SCAN+rVV10's barriers to 0.008 eV on average (1% of their mean size), and 159 reaction energies to 0.012 eV (1%). A finer k-mesh moved such values by under 0.01 eV on average (under 1%), and by 0.17 eV at most.", "Energies are electronic ones, extrapolated to no smearing, with no zero-point, thermal or entropy terms and no spin–orbit coupling. They hold for this slab and coverage, and the slab's size wasn't varied for this case."], "doubts": ["Some of these results are doubtful; see the notes after them."], "reacting_bonds": {"site_and_mechanism": "at an NH₂ bonded to one Si, with that group's own hydrogen", "bonds_to_form": ["H137–H161", "Si160–N134"], "bonds_to_break": ["N134–H137", "Si160–H161"]}, "outcome": "One saddle was found on the path.", "values": [{"quantity": "barrier", "definition": "The energy of the saddle less that of the adsorbed complex. The path itself starts 0.16 eV above the latter, and no barrier between those two was calculated.", "eV": {"r²SCAN+rVV10": 1.18, "CCSD(T) on a cluster": 1.49, "HSE06-D3(BJ)": 1.12, "rev-vdW-DF2": 1.19, "RPBE": 1.42, "ωB97M-V": 1.46}, "agreement": "The slab's 4 methods with dispersion span 0.34 eV, or 29% of r²SCAN+rVV10's value.", "zero_point_term_to_add_eV": {"r²SCAN+rVV10": -0.11}}, {"quantity": "saddle's energy from the gas", "definition": "The energy of the saddle less that of the reactants apart. It's negative where the saddle lies below the gas's level.", "eV": {"r²SCAN+rVV10": 0.7, "CCSD(T) on a cluster": 0.95, "HSE06-D3(BJ)": 0.51, "rev-vdW-DF2": 0.79, "RPBE": 1.8, "ωB97M-V": 0.91}, "agreement": "The slab's 4 methods with dispersion agree on the sign, and span 0.40 eV, or 57% of r²SCAN+rVV10's value. RPBE, without dispersion, has the same sign as r²SCAN+rVV10.", "zero_point_term_to_add_eV": {"r²SCAN+rVV10": -0.07}}, {"quantity": "reverse barrier", "definition": "The energy of the saddle less that of the path's end.", "eV": {"r²SCAN+rVV10": 1.39, "CCSD(T) on a cluster": 1.7, "HSE06-D3(BJ)": 1.36, "rev-vdW-DF2": 1.42, "RPBE": 1.52, "ωB97M-V": 1.64}, "agreement": "The slab's 4 methods with dispersion span 0.28 eV, or 20% of r²SCAN+rVV10's value.", "zero_point_term_to_add_eV": {"r²SCAN+rVV10": 0.03}}, {"quantity": "largest rise", "definition": "Each method's own largest rise from one state to a later one, between the reactants and the products, among the states that it calculated. In r²SCAN+rVV10 it's from the adsorbed complex to the saddle.", "eV": {"r²SCAN+rVV10": 1.18, "CCSD(T) on a cluster": 1.49, "HSE06-D3(BJ)": 1.12, "rev-vdW-DF2": 1.19, "RPBE": 1.8, "ωB97M-V": 1.46}, "agreement": "The slab's 4 methods with dispersion span 0.34 eV, or 29% of r²SCAN+rVV10's value.", "zero_point_term_to_add_eV": {"r²SCAN+rVV10": -0.11}}, {"quantity": "adsorption energy", "definition": "The energy of the adsorbed complex less that of the reactants apart. It's negative where the gas binds, before it reacts. Only places near the reacting sites were searched.", "eV": {"r²SCAN+rVV10": -0.48, "CCSD(T) on a cluster": -0.54, "HSE06-D3(BJ)": -0.6, "rev-vdW-DF2": -0.4, "RPBE": 0.38, "ωB97M-V": -0.55}, "agreement": "The slab's 4 methods with dispersion agree on the sign, and span 0.20 eV, or 42% of r²SCAN+rVV10's value. RPBE, without dispersion, has the opposite sign to r²SCAN+rVV10.", "zero_point_term_to_add_eV": {"r²SCAN+rVV10": 0.04}}, {"quantity": "reaction energy", "definition": "The energy of the products apart less that of the reactants apart. It's negative where the step releases energy. The surface after was relaxed from this path's end, and may not be in its lowest form.", "eV": {"r²SCAN+rVV10": -0.78, "CCSD(T) on a cluster": -0.81, "HSE06-D3(BJ)": -0.91, "rev-vdW-DF2": -0.72, "RPBE": 0.08, "ωB97M-V": -0.78}, "agreement": "The slab's 4 methods with dispersion agree on the sign, and span 0.19 eV, or 24% of r²SCAN+rVV10's value. RPBE, without dispersion, has the opposite sign to r²SCAN+rVV10.", "zero_point_term_to_add_eV": {"r²SCAN+rVV10": -0.18}}, {"quantity": "reaction energy to the lowest product found", "definition": "The same equation's energy, to the lowest product of a separate search over sites and conformers, which a learned potential proposed and DFT relaxed. No path to that product was calculated. This case's series take this value. Its route or site, before it relaxed: at an NH₂ bonded to one Si, with that group's own hydrogen. In it N134 is bonded to H140, Si160 and Si86; Si160 is bonded to H163, H161, N134 and N165.", "eV": {"r²SCAN+rVV10": -0.97, "HSE06-D3(BJ)": -1.08, "rev-vdW-DF2": -0.91, "RPBE": -0.15, "ωB97M-V": -0.99}, "agreement": "The slab's 4 methods with dispersion agree on the sign, and span 0.17 eV, or 18% of r²SCAN+rVV10's value. RPBE, without dispersion, has the same sign as r²SCAN+rVV10."}, {"quantity": "reaction energy before anything leaves", "definition": "The energy of the path's end less that of the reactants apart.", "eV": {"r²SCAN+rVV10": -0.69, "CCSD(T) on a cluster": -0.75, "HSE06-D3(BJ)": -0.85, "rev-vdW-DF2": -0.63, "RPBE": 0.28, "ωB97M-V": -0.73}, "agreement": "The slab's 4 methods with dispersion agree on the sign, and span 0.22 eV, or 32% of r²SCAN+rVV10's value. RPBE, without dispersion, has the opposite sign to r²SCAN+rVV10.", "zero_point_term_to_add_eV": {"r²SCAN+rVV10": -0.09}}, {"quantity": "desorption energy of what leaves", "definition": "The energy of the products apart less that of the path's end. It includes the surface's relaxation afterwards, and no barrier to it was searched for.", "eV": {"r²SCAN+rVV10": -0.09, "CCSD(T) on a cluster": -0.06, "HSE06-D3(BJ)": -0.06, "rev-vdW-DF2": -0.09, "RPBE": -0.2, "ωB97M-V": -0.05}, "agreement": "The slab's 4 methods with dispersion agree on the sign, and span 0.04 eV. RPBE, without dispersion, has the same sign as r²SCAN+rVV10.", "zero_point_term_to_add_eV": {"r²SCAN+rVV10": -0.09}}], "rate_constants": {"about": "log₁₀ of rates in s⁻¹ over one saddle at one site, by harmonic transition-state theory. Each takes its method's energies, and r²SCAN+rVV10's quantum vibrations of the atoms that the zero-point terms cover, with those under 50 cm⁻¹ raised to that. The spread is that of the methods with dispersion. It isn't the whole error, since tunnelling, other paths, anharmonic motion and the other atoms' entropy are left out. None is given where a barrier is too low for the theory, or from a molecule that the method binds by under 3kT. They haven't been checked against measurements, and aren't rates of growth or etching.", "tables": [{"of": "From the gas over the saddle. It's for a free site and an ideal gas at 1 Torr, and holds while adsorbed molecules mostly desorb again. None is given where they would mostly fill the site.", "rates": [{"celsius": 100, "log10_per_second": {"r²SCAN+rVV10": -9.7, "CCSD(T) on a cluster": -13.1, "HSE06-D3(BJ)": -7.2, "rev-vdW-DF2": -10.9, "RPBE": -24.5, "ωB97M-V": -12.5}, "spread_in_decades": 5.9}, {"celsius": 200, "log10_per_second": {"r²SCAN+rVV10": -7.9, "CCSD(T) on a cluster": -10.6, "HSE06-D3(BJ)": -5.9, "rev-vdW-DF2": -8.9, "RPBE": -19.6, "ωB97M-V": -10.1}, "spread_in_decades": 4.7}, {"celsius": 300, "log10_per_second": {"r²SCAN+rVV10": -6.7, "CCSD(T) on a cluster": -8.9, "HSE06-D3(BJ)": -5.1, "rev-vdW-DF2": -7.5, "RPBE": -16.4, "ωB97M-V": -8.6}, "spread_in_decades": 3.8}, {"celsius": 400, "log10_per_second": {"r²SCAN+rVV10": -5.9, "CCSD(T) on a cluster": -7.7, "HSE06-D3(BJ)": -4.5, "rev-vdW-DF2": -6.6, "RPBE": -14.1, "ωB97M-V": -7.4}, "spread_in_decades": 3.2}]}, {"of": "From the adsorbed complex over the saddle. The molecule can desorb instead, so this doesn't rank gases by how readily they react.", "rates": [{"celsius": 100, "log10_per_second": {"r²SCAN+rVV10": -3.2, "CCSD(T) on a cluster": -7.4, "HSE06-D3(BJ)": -2.4, "rev-vdW-DF2": -3.4, "RPBE": null, "ωB97M-V": -7.0}, "spread_in_decades": 5.0}, {"celsius": 200, "log10_per_second": {"r²SCAN+rVV10": -0.2, "CCSD(T) on a cluster": -3.6, "HSE06-D3(BJ)": 0.4, "rev-vdW-DF2": -0.4, "RPBE": null, "ωB97M-V": -3.3}, "spread_in_decades": 4.0}, {"celsius": 300, "log10_per_second": {"r²SCAN+rVV10": 1.7, "CCSD(T) on a cluster": -1.1, "HSE06-D3(BJ)": 2.2, "rev-vdW-DF2": 1.5, "RPBE": null, "ωB97M-V": -0.8}, "spread_in_decades": 3.3}, {"celsius": 400, "log10_per_second": {"r²SCAN+rVV10": 3.0, "CCSD(T) on a cluster": 0.6, "HSE06-D3(BJ)": 3.4, "rev-vdW-DF2": 2.9, "RPBE": null, "ωB97M-V": 0.9}, "spread_in_decades": 2.8}]}]}, "states": {"about": "All of these are r²SCAN+rVV10's, unless a key names another method. An atom's number is its place in the cell, and a bonded neighbour is any atom within about 1.3 times the sum of the covalent radii, which at a saddle can be a mere contact. Energies count from the surface before the step, with any arriving gas far away. An imaginary wavenumber is from DFT's curvature along a direction that the optimiser's model gave, so its size is a lower limit. Stiff vibrations are the harmonic ones above 1300 cm⁻¹, of the atoms around the reacting bonds alone. A slab's gap and edges are those of the whole thin slab at its k-points, surface states and underside included, so they aren't the material's own. Where a molecule has no bound empty level, its LUMO is a state of its box. The dipole is the whole cell's, and is positive where its positive end is on top.", "in_order": [{"state": "the surface before the step", "is": "a minimum", "lengths_Å": {"N134–H137": 1.01}, "stiff_vibrations_per_cm": [1536, 3524, 3625], "bonded_neighbours_Å": {"N134": "H140 1.01, H137 1.01, Si86 1.73", "H137": "N134 1.01"}, "bader_charges_e": {"N134": -1.57, "H137": 0.36}, "gap_eV": {"r²SCAN+rVV10": 3.73, "HSE06-D3(BJ)": 4.21}, "band_edges_from_the_vacuum_eV": {"r²SCAN+rVV10": {"highest_filled": -4.25, "lowest_empty": -0.52}, "HSE06-D3(BJ)": {"highest_filled": -4.84, "lowest_empty": -0.63}}, "dipole_e_Å": 0.76}, {"state": "the arriving gas", "is": "a molecule of Si₃NH₉", "lengths_Å": {"Si160–H161": 1.48}, "bonded_neighbours_Å": {"Si160": "H163 1.48, H162 1.48, H161 1.48, N165 1.73", "H161": "Si160 1.48"}, "bader_charges_e": {"Si160": 2.91, "H161": -0.7}, "homo_lumo_gap_eV": {"r²SCAN+rVV10": 5.72, "HSE06-D3(BJ)": 6.39}}, {"state": "the adsorbed complex", "is": "a minimum off the path, the lowest that was found with the gas whole, which may lie at another site", "energy_eV": -0.48, "lengths_Å": {"Si160–H161": 1.47, "Si160–N134": 3.04, "Si160–N153": 3.25}, "bonded_neighbours_Å": {"N134": "H140 1.01, H137 1.01, Si86 1.74", "N153": "H156 1.01, H159 1.01, Si93 1.73", "Si160": "H161 1.47, H162 1.48, H163 1.49, N165 1.75", "H161": "Si160 1.47"}, "bader_charges_e": {"N134": -1.55, "N153": -1.56, "Si160": 2.9, "H161": -0.69, "sum over the atoms from the gas": -0.02}, "gap_eV": {"r²SCAN+rVV10": 3.69, "HSE06-D3(BJ)": 4.28}, "dipole_e_Å": 0.52}, {"state": "the path's start", "is": "a minimum", "energy_eV": -0.32, "lengths_Å": {"H137–H161": 2.58, "Si160–N134": 2.38, "N134–H137": 1.01, "Si160–H161": 1.49}}, {"state": "the saddle", "is": "a saddle", "energy_eV": 0.7, "lengths_Å": {"H137–H161": 1.17, "Si160–N134": 1.79, "N134–H137": 1.2, "Si160–H161": 2.64}, "angles_deg": {"N134–H137–H161": 159, "Si160–H161–H137": 52, "H137–N134–Si160": 89, "H161–Si160–N134": 60}, "imaginary_wavenumber_per_cm": 885, "bonded_neighbours_Å": {"N134": "H140 1.04, H137 1.20, Si160 1.79, Si86 1.79", "H137": "N134 1.20", "Si160": "H162 1.48, H163 1.48, N165 1.70, N134 1.79", "H161": "Si166 1.83"}, "bader_charges_e": {"N134": -1.87, "H137": 0.39, "Si160": 3.01, "H161": -0.58}, "gap_eV": {"r²SCAN+rVV10": 4.21, "HSE06-D3(BJ)": 4.63}, "dipole_e_Å": -0.25, "other_bonds_since_the_reactants": "H161–Si166 formed"}, {"state": "the path's end", "is": "a minimum", "energy_eV": -0.69, "lengths_Å": {"H137–H161": 0.74, "Si160–N134": 1.71, "N134–H137": 3.1, "Si160–H161": 3.58}, "bonded_neighbours_Å": {"N134": "H140 1.04, Si160 1.71, Si86 1.74", "H137": "H161 0.74", "Si160": "H163 1.49, H162 1.49, N134 1.71, N165 1.75", "H161": "H137 0.74"}, "bader_charges_e": {"N134": -2.06, "H137": 0.01, "Si160": 3.02, "H161": -0.02}, "gap_eV": {"r²SCAN+rVV10": 3.81, "HSE06-D3(BJ)": 4.36}, "dipole_e_Å": 0.39}, {"state": "the surface after the step", "is": "a minimum", "lengths_Å": {"Si160–N134": 1.7}, "bonded_neighbours_Å": {"N134": "H140 1.04, Si160 1.70, Si86 1.73", "Si160": "H163 1.49, H162 1.50, N134 1.70, N165 1.74"}, "bader_charges_e": {"N134": -2.07, "Si160": 3.03}, "gap_eV": {"r²SCAN+rVV10": 3.83, "HSE06-D3(BJ)": 4.37}, "band_edges_from_the_vacuum_eV": {"r²SCAN+rVV10": {"highest_filled": -4.66, "lowest_empty": -0.84}, "HSE06-D3(BJ)": {"highest_filled": -5.25, "lowest_empty": -0.88}}, "dipole_e_Å": 0.41}, {"state": "the leaving gas", "is": "a molecule of H₂", "lengths_Å": {"H137–H161": 0.74}, "stiff_vibrations_per_cm": [4428], "bonded_neighbours_Å": {"H137": "H161 0.74", "H161": "H137 0.74"}, "bader_charges_e": {"H137": 0.0, "H161": 0.0}, "homo_lumo_gap_eV": {"r²SCAN+rVV10": 10.91, "HSE06-D3(BJ)": 11.49}}]}, "structures": {"about": "Positions in Å of the reacting groups and the atoms that hold them, with the vacuum along +z. The slab is periodic in its plane, so two bonded atoms may be printed a cell apart. The minima and saddles are r²SCAN+rVV10's.", "the path's start": "Si86 1.54 9.82 13.01; N134 1.91 8.96 14.50; H137 2.91 8.85 14.66; H140 1.54 8.02 14.45; Si160 1.21 9.97 16.54; H161 2.27 10.91 16.08; H162 -0.08 9.88 15.81; H163 1.71 8.68 17.07; Si164 -0.94 10.61 18.55; N165 0.66 10.89 17.98; Si166 1.67 12.16 18.55; H167 -1.28 9.18 18.33; H168 -1.06 10.92 19.99; H169 -1.96 11.41 17.82; H170 1.86 13.22 17.52; H171 1.07 12.79 19.75; H172 3.03 11.67 18.89", "the saddle": "Si86 1.52 9.84 12.99; N134 2.02 8.91 14.44; H137 2.85 9.48 15.09; H140 2.32 7.98 14.09; Si160 1.15 8.56 15.97; H161 3.35 10.02 16.00; H162 -0.17 7.95 15.71; H163 2.03 7.53 16.59; Si164 -0.41 10.55 17.67; N165 1.03 10.00 16.86; Si166 2.50 10.85 17.40; H167 -1.55 9.84 17.03; H168 -0.45 10.25 19.12; H169 -0.62 12.01 17.46; H170 2.91 12.10 16.70; H171 1.74 11.55 18.53; H172 3.55 10.18 18.22", "the path's end": "Si86 1.51 9.82 13.04; N134 1.96 8.91 14.46; H137 4.53 9.25 16.16; H140 2.01 7.93 14.14; Si160 1.38 8.88 16.06; H161 4.79 9.83 16.55; H162 0.03 8.23 16.17; H163 2.32 8.06 16.87; Si164 -0.47 10.95 17.19; N165 1.17 10.41 16.87; Si166 2.37 11.10 17.91; H167 -1.37 10.57 16.09; H168 -0.98 10.36 18.46; H169 -0.48 12.42 17.35; H170 3.28 12.03 17.19; H171 1.67 11.89 18.96; H172 3.20 10.06 18.56"}, "notes_on_the_results": {"doubts": ["The products apart lie below the path's end, so the surface or the molecule has rearranged, and the desorption energy is no plain binding energy."]}, "run_times": ["search for the step's paths with the learned potential PET-MAD and D3(BJ) (172 atoms): 13,569 s on 16 vCPUs (AMD EPYC).", "first guesses at the step's saddles with the learned potential PET-MAD and D3(BJ) (172 atoms): 775 s on 16 vCPUs (AMD EPYC).", "searches for saddles and their ends with a learned potential, and not DFT, 3 runs (172 atoms): 44 to 799 s each on one shared H100.", "turning groups about their bonds, with no energies: 4 s on 4 vCPUs (AMD EPYC).", "relaxations with a learned potential, and not DFT, 2 runs (170 to 172 atoms): 38 to 56 s each on one shared H100.", "checks of the proposed structures with the learned potential PET-MAD and D3(BJ), 2 runs (172 atoms): 59 to 736 s each on 8 vCPUs (AMD EPYC).", "r²SCAN+rVV10 relaxation in our DFT code, with the learned potential PET-MAD choosing the steps, 10 runs (159 to 172 atoms): 34 to 200 s each on 16 vCPUs (AMD EPYC, Intel Xeon).", "r²SCAN+rVV10 single point in our DFT code, with a search for lower electronic states, 13 runs (159 to 172 atoms): 48 to 193 s each on 16 vCPUs (AMD EPYC, Intel Xeon, Intel Xeon 6975P-C).", "r²SCAN+rVV10 relaxation of a molecule in our DFT code, with the learned potential PET-MAD choosing the steps, 2 runs (2 to 13 atoms): 18 to 63 s each on 8 vCPUs (AMD EPYC, Intel Xeon).", "r²SCAN+rVV10 single point of a molecule in our DFT code, with a search for lower electronic states, 2 runs (2 to 13 atoms): 27 to 31 s each on 8 vCPUs (AMD EPYC).", "r²SCAN+rVV10 search for saddles and their ends in our DFT code, with the learned potential PET-MAD choosing the steps (172 atoms): 954 s on 16 vCPUs (Intel Xeon).", "search for the lowest product with the learned potential PET-MAD and D3(BJ) (172 atoms): 786 s on 16 vCPUs (Intel Xeon).", "rev-vdW-DF2 single point in our DFT code, with a search for lower electronic states, 2 runs (159 to 170 atoms): 31 to 59 s each on 16 vCPUs (AMD EPYC).", "RPBE single point in our DFT code, with a search for lower electronic states, 2 runs (159 to 170 atoms): 21 to 36 s each on 16 vCPUs (AMD EPYC, Intel Xeon 6975P-C).", "HSE06-D3(BJ) single point in our DFT code, with a search for lower electronic states (170 atoms): 530 s on 16 vCPUs (Intel Xeon).", "ωB97M-V single point in our DFT code, with a search for lower electronic states (170 atoms): 1,228 s on 16 vCPUs (Intel Xeon).", "rev-vdW-DF2 single point of a molecule in our DFT code, with a search for lower electronic states, 2 runs (2 to 13 atoms): 11 to 29 s each on 8 vCPUs (AMD EPYC).", "RPBE single point of a molecule in our DFT code, with a search for lower electronic states, 2 runs (2 to 13 atoms): 7 to 21 s each on 8 vCPUs (AMD EPYC, Intel Xeon).", "HSE06-D3(BJ) single point of a molecule in our DFT code, with a search for lower electronic states, 2 runs (2 to 13 atoms): 12 to 35 s each on 8 vCPUs (AMD EPYC).", "ωB97M-V single point of a molecule in our DFT code, with a search for lower electronic states, 2 runs (2 to 13 atoms): 51 to 122 s each on 8 vCPUs (AMD EPYC, Intel Xeon).", "HSE06-D3(BJ) single point in our DFT code, with a search for lower electronic states (159 atoms): 18 s on one H200.", "ωB97M-V single point in our DFT code, with a search for lower electronic states (159 atoms): 23 s on one H200.", "rev-vdW-DF2 single points on 4 structures in our DFT code, with a search for lower electronic states (172 atoms): 224 s on 16 vCPUs (Intel Xeon).", "RPBE single points on 4 structures in our DFT code, with a search for lower electronic states (172 atoms): 219 s on 16 vCPUs (Intel Xeon).", "HSE06-D3(BJ) single points on 4 structures in our DFT code, with a search for lower electronic states (172 atoms): 823 s on 16 vCPUs (AMD EPYC).", "ωB97M-V single points on 4 structures in our DFT code, with a search for lower electronic states (172 atoms): 4,781 s on 16 vCPUs (Intel Xeon).", "r²SCAN+rVV10 force constants by finite differences in our DFT code, 5 runs (159 to 172 atoms): 237 to 1,105 s each on 16 vCPUs (AMD EPYC).", "r²SCAN+rVV10 force constants by finite differences in our DFT code, 2 runs (2 to 13 atoms): 23 to 478 s each on 8 vCPUs (AMD EPYC).", "single points of a molecule or a capped cluster in HSE06-D3(BJ), ωB97M-V, r²SCAN+rVV10, in a triple-zeta basis, in our DFT code, 7 runs (2 to 20 atoms): 5 to 65 s each on 8 vCPUs (AMD EPYC, Intel Xeon).", "CCSD(T) of a molecule or a capped cluster in a triple-zeta basis, with MP2 in a quadruple-zeta one, in our DFT code, 3 runs (2 to 13 atoms): 7 to 39 s each on 8 vCPUs (AMD EPYC, Intel Xeon).", "CCSD(T) of a molecule or a capped cluster in a triple-zeta basis, with MP2 in a quadruple-zeta one, in our DFT code, 4 runs (18 to 20 atoms): 50 to 78 s each on 16 vCPUs (AMD EPYC, Intel Xeon)."]}